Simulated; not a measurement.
{"formula": "BiCuW2O8", "space_group": "P-1", "property": "point defect", "of": {"defect": "W vacancy"}, "method": {"name": "r²SCAN supercell at one k-point, searched from several starting structures in PBEsol, corrected for its size, and set against HSE06's band edges", "program": "VASP 6.6.1, with our DFT code for the band edges and the permittivity, and pydefect 0.10.1 for the correction"}, "notes": ["The remaining notes are on the crystal's structure and ground state.", "A measured crystal that otherwise matches it is reported with a distortion to a lower symmetry, which the calculated one lacks.", "r²SCAN binds monovalent Cu in oxides too weakly against divalent Cu and the metal, by about 0.1 eV for each Cu atom in our test against measurement. So it makes Cu₂O unstable against CuO and Cu, though the real one is stable.", "r²SCAN puts Cu's and Ag's filled d levels too high, so such a compound's gap is typically 0.8 to 1.5 eV too narrow, and can close.", "With spin–orbit coupling a gap in r²SCAN is usually too narrow, so it needn't be nearer the real one than the gap without."], "caution": "Some of these results are doubtful; see the notes after them.", "values": {"host_band_gap_eV": 2.35, "stable_charges": null, "transition_levels": [{"charges": "-4/-5", "above_valence_band_eV": null, "below_conduction_band_eV": null}, {"charges": "-5/-6", "above_valence_band_eV": 1.29, "below_conduction_band_eV": 1.06}], "growth_for_these_energies": {"favours_the_defect": "most", "chemical_potentials_from_elements_at_0_K_eV": {"W": -4.63}, "in_equilibrium_with": ["the phases into which the crystal would decompose, in its place", "elemental Cu", "solid CuO from the Materials Project", "solid WO₃ from the Materials Project"]}, "unpaired_electrons": {"-5": 1, "-6": 0}}, "structure": {"cell": {"a": 5.01, "b": 6.052, "c": 6.161, "alpha": 109.45, "beta": 92.08, "gamma": 112.49}, "sites": [["Bi", "1a", 0, 0, 0], ["Cu", "1f", 0.5, 0, 0.5], ["W", "2i", 0.2443, 0.4767, 0.6667], ["O", "2i", 0.003, 0.254, 0.7759], ["O", "2i", 0.032, 0.6899, 0.6623], ["O", "2i", 0.4608, 0.2968, 0.5227], ["O", "2i", 0.4965, 0.7255, 0.9244]], "relaxed_in": "r²SCAN", "starting_structure": "a measured one from the Crystallography Open Database"}, "ground_state": {"method": "r²SCAN", "program": "our DFT code", "energy_above_hull_meV_per_atom": 28, "magnetic_order": "none"}, "notes_on_the_results": {"notes": ["Charges from +2 to −6 were calculated, in a supercell of 60 atoms whose images lie 9.5 Å apart. There, at one mean-value k-point, away from Γ, VASP relaxed 67 defect structures with PBEsol, and then, with r²SCAN, the best at each charge that the defect held. A relaxation stops, often at its first step in the second functional, once it is predicted to gain under 4 meV more in the first or 8 meV in the second, and that gain is counted. One that runs out of steps may have up to 50 meV left. The size correction (after Kumagai and Oba) uses a static permittivity of 20 to 78 by axis. Of two sites it is on the one that is lowest at a charge of −6, by 0.00 eV in PBEsol. Its other charges were started only there, and on another site its levels may differ.", "Aligned by the mean electrostatic potential, HSE06's valence-band top lies 0.72 eV below r²SCAN's, and its conduction-band bottom 0.33 eV above r²SCAN's, whose gap is 1.29 eV with the supercell's settings. These values leave out spin–orbit coupling, which narrows the ground state's gap by 0.41 eV. Unless it is said below, a deep level stays put while those edges move, so its depth changes by that edge's shift.", "It isn't known whether the defect can turn positive.", "At a charge of −6, its 5 nearest O (at first 1.77 to 2.10 Å away) move by 0.3 to 0.6 Å outwards. At a charge of −5, with one unpaired electron and 41% of the atoms' spin on one Cu, its 5 nearest O (at first 1.77 to 2.10 Å away) move by 0.2 to 0.6 Å outwards. At a charge of −1, with one unpaired electron and 73% of the atoms' spin on four Cu, one Cu atom nearby moves 1.1 Å towards the site, and then has 4 O at 1.91 to 2.04 Å, while one other Cu atom moves 0.7 Å towards the site, and two O have formed a bond of 1.39 Å.", "These energies put the crystal 28 meV per atom above its competing phases of other formulas, which is within the functional's error, so it is taken as level with them, which narrows the chemical potentials' range or fixes them.", "The following capture's numbers are only for information, and aren't settled, since its level may in truth be shallow. At a charge of −6 the defect can capture a hole from the valence-band top, which frees 1.29 eV. The atoms then move, by 2.4 amu^½ Å in mass-weighted distance, and give 0.35 eV to phonons, so the emission peaks at 0.94 eV. Of that relaxation, 0.22 eV is the correction for the cell's size, mostly for the ions' polarisation beyond it. The motion and its forces are only those within the cell. By the forces that set off that motion, the phonons' mean energy is 56 meV, and so the Huang–Rhys factor is 6.3. That makes the band 0.33 eV wide at half its height in the cold, and 0.37 eV at 300 K. The two states' parabolas cross 0.62 eV up, which is the classical barrier to capture without light. Any error in HSE06's gap passes into these energies.", "At a charge of +2, +1, 0, −2, −3 and −4 at least one starting structure didn't settle, or rearranged the whole cell, and is left out. At a charge of −4 or above, the vacancy's holes can bond the anions around it in many ways. So further starting structures brought those anions together, or moved one towards the empty site. The most promising new structures, if any, were also relaxed in r²SCAN, and count where it finds them clearly lower. A still lower one isn't ruled out. At a charge of −6 the correction for the cell's size is 2.6 eV. It takes the charge as a point, and hasn't been tested here at so high a charge, so what rests on that state is less sure than usual.", "These further numbers aren't settled. By r²SCAN's own states, at +2, 0, −1, −2, −3, −4, −5 and −6, (0/−1) lies 2.07 eV inside the valence band, (−4/−5) lies 0.34 eV inside the valence band, (−1/−5) lies 0.34 eV above the valence-band top and the metastable (−3/−4) lies 0.45 eV above the valence-band top. A carrier in a wide orbital is counted from its band edge there, and moves with it from r²SCAN to HSE06. The energy of so spread a hole depends on the cell. At its one k-point, the perfect crystal's highest filled level lies 0.05 eV below the valence-band top.", "Whether a charge more positive than −4 is stable isn't known, since that turns on an energy that this method can't give.", "These numbers aren't settled, and are only for information. The charges that came out stable are 0, −1, −5 and −6. With the Fermi level at the valence-band top, the formation energy came out at 9.08 eV at a charge of +2, 5.23 eV or less at 0, 5.87 eV at −2 and 6.39 eV or less at −4. A bound isn't a run's energy, but that of the next charge with a weakly bound carrier added. Counted from the valence-band top, the runs put the level (−1/−5) at 0.34 eV.", "O₂ is taken as no richer than at 1000 K and 1 bar, and all else is at 0 K. With the Fermi level less than 1.03 eV below the conduction-band bottom its energy is below zero, so it would form until it had pushed the Fermi level back.", "The size correction reaches 2.6 eV, so the energy at a charge of −5 and −6 is less sure. The depth of the level (−5/−6) is nearly all the valence-band top's move to HSE06's and the size correction, so it may in truth be shallow. Only the nearest neighbours are listed, so longer bonds may be left out.", "The remaining notes are on the crystal's structure and ground state.", "The crystal's relaxation began in space group P1 with 12 atoms in the primitive cell, and ended within 0.03 Å of the higher symmetry of space group P-1."], "on_the_method": {"known_error": "This sort of defect wasn't checked systematically, but donors' levels deeper than 0.1 eV were 0.4 eV from measured ones on average, and anion vacancies' 0.6 eV; formation energies were 0.5 eV off for Schottky and Frenkel pairs, nearly all in halides, and a like calculation of neutral oxygen vacancies was 0.8 eV off."}}, "run_times": {"this_property": ["Our DFT code, r²SCAN single point (12 atoms, 64 k-points): 11 s on 4 vCPUs (AMD EPYC).", "Our DFT code, r²SCAN single point (12 atoms, 240 k-points): 10 s on 16 vCPUs (AMD EPYC).", "Our DFT code, HSE06 single point with band energies (12 atoms, 120 k-points, bands at 5 k-points): 4.8 min on 16 vCPUs (AMD EPYC).", "Our DFT code, r²SCAN single point with band energies (12 atoms, 120 k-points, bands at 4 k-points): 25 s on 4 vCPUs (AMD EPYC).", "Our DFT code, r²SCAN DFPT Γ-point phonons, permittivity and Born charges with their ground state (12 atoms, 150 k-points, further k-points of its own for the field's response): 81 s on 16 vCPUs (AMD EPYC).", "pydefect, finite-size charge corrections, 81 runs: 2 to 5 s each on 4 vCPUs, summing to 3.2 min.", "Its runs, timed or not, include those on the perfect crystal, and any on an element, but not those behind its hull of competing phases."]}}